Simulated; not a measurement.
{"formula": "CePd2GeSi", "space_group": "I4mm", "property": "Bader charges", "method": {"name": "r²SCAN, with Bader's analysis of the density", "program": "our DFT code", "known_error": "In our tests on over 100 crystals, our DFT code's and VASP's mean charges of an element differed by 0.01 e in the median, and by about 0.3 e at most, in perchlorates, where our DFT code's match a calculation with all the electrons."}, "notes": ["A Bader charge is not an oxidation state: in a salt it's usually smaller, and in an alloy it also counts how the atoms share the space.", "Our own script averages the atoms' charges, and gives any maximum of the density on a bond between two like atoms of a non-metal or metalloid to those atoms.", "Electrons between the atoms, as in an electride, count as an atom's unless the density has a maximum there.", "The remaining notes are on the crystal's structure and ground state.", "r²SCAN leaves the 4f electron of trivalent Ce at the Fermi level, which can make an insulator a metal. A partly filled 4f shell has several states in r²SCAN, and a calculation can end in one that is up to 0.1 eV per atom above the lowest.", "r²SCAN can give a metal moments that are too large, or that the real one lacks, and can choose the wrong order."], "values": {"mean_charges_e": {"Ce": 1.6, "Pd": -0.69, "Ge": -0.37, "Si": 0.15}, "mean_basin_volumes_Å3": {"Ce": 20.3, "Pd": 19.0, "Ge": 18.4, "Si": 15.3}}, "structure": {"cell": {"a": 4.289, "c": 9.989}, "sites": [["Ce", "2a", 0, 0, 0], ["Pd", "4b", 0, 0.5, 0.2449], ["Ge", "2a", 0, 0, 0.3841], ["Si", "2a", 0, 0, 0.6258]], "relaxed_in": "r²SCAN", "starting_structure": "a calculated one from the Materials Project"}, "ground_state": {"method": "r²SCAN", "program": "our DFT code", "energy_above_hull_meV_per_atom": 0, "magnetic_order": "antiferromagnetic"}, "run_times": {"this_property": ["Our DFT code, r²SCAN single point with Bader charges (10 atoms, 512 k-points, spin-polarised): 4.6 min on 16 vCPUs (Intel Xeon)."]}}